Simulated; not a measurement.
{"formula": "LaIn3", "space_group": "I4/mmm", "property": "Bader charges", "method": {"name": "r²SCAN, with Bader's analysis of the density", "program": "our DFT code", "known_error": "In our tests on over 100 crystals, our DFT code's and VASP's mean charges of an element differed by 0.01 e in the median, and by about 0.3 e at most, in perchlorates, where our DFT code's match a calculation with all the electrons."}, "notes": ["Sites are numbered by element in the order of the structure's list, and are given only where an element's atoms differ by 0.05 e or more.", "A Bader charge is not an oxidation state: in a salt it's usually smaller, and in an alloy it also counts how the atoms share the space.", "Our own script averages the atoms' charges, and gives any maximum of the density on a bond between two like atoms of a non-metal or metalloid to those atoms.", "Electrons between the atoms, as in an electride, count as an atom's unless the density has a maximum there."], "caution": "The crystal's structure or ground state is in some doubt; see the notes after the results.", "structure": {"cell": {"a": 4.701, "c": 19.857}, "sites": [["La", "4e", 0, 0, 0.1204], ["In", "4c", 0, 0.5, 0], ["In", "4d", 0, 0.5, 0.25], ["In", "4e", 0, 0, 0.373]], "relaxed_in": "r²SCAN", "starting_structure": "a calculated one from the Alexandria database"}, "values": {"mean_charges_e": {"La": 1.24, "In": -0.41}, "charges_of_unlike_sites_e": {"In1": -0.45, "In2": -0.39, "In3": -0.4}, "mean_basin_volumes_Å3": {"La": 24.1, "In": 28.5}}, "ground_state": {"method": "r²SCAN", "program": "our DFT code", "energy_above_hull_meV_per_atom": 71, "magnetic_order": "none"}, "notes_on_the_results": {"notes": ["The remaining notes are on the crystal's structure and ground state.", "The crystal lies 71 meV per atom above another structure of this formula, one built by analogy with a form of LaAl₃, in space group P6_3/mmc.", "Another structure of this formula, one from the Materials Project in space group Pm-3m, lies 62 meV per atom below the crystal."]}, "run_times": {"this_property": ["Our DFT code, r²SCAN single point with Bader charges (8 atoms, 512 k-points): 30 s on 4 vCPUs (Intel Xeon)."]}}